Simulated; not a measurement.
{"formula": "Hg2TcO2F4", "space_group": "C2/m", "property": "band gap", "method": {"name": "HSE06, without phonons or spin–orbit coupling", "program": "dft", "known_error": "In our one test on a magnet of a 4d or 5d metal HSE06's gap was about 2 eV wider than the measured one, and in 44 magnetic insulators of 3d metals it missed by 0.7 eV on average."}, "notes": ["Whether the gap is direct is judged in the zone of the magnetic cell, which is twice as large as the crystal's primitive cell and folds its bands.", "Spin–orbit coupling, which is left out, may change this gap.", "An atomic sphere holds only a third to three quarters of a 4d or 5d ion's spin.", "The remaining notes are on the crystal's structure and ground state.", "r²SCAN+rVV10 can choose the wrong magnetic order, or give one to a crystal that really has none."], "values": {"band_gap_eV": 2.3, "gap_type": "indirect", "least_direct_gap_eV": 2.39, "band_gap_with_spin_orbit_eV": null, "sizes_of_the_largest_moments_within_atomic_spheres_μB": {"Tc": 0.54}}, "structure": {"cell": {"a": 8.086, "b": 7.593, "c": 4.617, "beta": 107.86}, "sites": [["Hg", "4i", 0.3809, 0, 0.7466], ["Tc", "2a", 0, 0, 0], ["O", "4i", 0.1922, 0, 0.3091], ["F", "8j", 0.0981, 0.1766, 0.8039]], "relaxed_in": "r²SCAN+rVV10", "starting_structure": "a calculated one from the Alexandria database"}, "ground_state": {"method": "r²SCAN+rVV10", "program": "dft", "energy_above_hull_meV_per_atom": 66, "band_gap_eV": 1.25, "band_gap_with_spin_orbit_eV": 1.22, "magnetic_order": "antiferromagnetic"}, "notes_on_the_results": {"notes": ["HSE06 with spin–orbit coupling isn't set up here for magnets. The change that the coupling makes in r²SCAN+rVV10 would leave a gap of 2.27 eV, but what it does to this partly filled shell there needn't hold in HSE06."]}, "run_times": {"this_property": ["HSE06 single point with band energies (18 atoms, 36 k-points, bands at 7 k-points, spin-polarised): 1.8 min on 16 vCPUs (Intel Xeon)."]}}